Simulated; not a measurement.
{"formula": "RbBe2PH2", "space_group": "Cmcm", "property": "refractive index and optical absorption", "method": {"name": "r²SCAN by independent particles, moved to HSE06's gap, without excitons, local fields, phonons or spin–orbit coupling", "program": "dft", "known_error": "In our tests on 54 crystals with direct gaps over 1.2 eV, it missed the refractive index measured below the gap by 3% on average, while Abbe numbers were about a quarter too high, and absorption near the edge was often only half the measured."}, "notes": ["The onsets share the error of HSE06's gap. In our tests on 150 semiconductors to which it gave 1 to 4 eV, HSE06 missed the measured gap by 0.3 eV on average, and was up to about 1 eV too narrow in ionic ones.", "Coordinates of k are in the reciprocal axes of the conventional cell.", "The remaining notes are on the crystal's structure and ground state.", "The gap in r²SCAN is typically 20 to 30% too narrow, by our tests."], "structure": {"cell": {"a": 7.124, "b": 12.525, "c": 4.364}, "sites": [["Rb", "4c", 0, 0.1759, 0.25], ["Be", "8e", 0.3395, 0, 0], ["P", "4c", 0, 0.6181, 0.25], ["H", "8g", 0.214, 0.9551, 0.25]], "relaxed_in": "r²SCAN", "starting_structure": "a calculated one from the Alexandria database"}, "values": {"refractive_index_at_long_wavelengths": 2.05, "electronic_permittivity": 4.19, "refractive_index_at_589_nm": 2.13, "refractive_index_at_589_nm_by_polarisation": {"along a": 2.06, "along b": 2.16, "along c": 2.17}, "birefringence_at_long_wavelengths": 0.089, "birefringence_at_589_nm": 0.109, "abbe_number": 18, "onset_of_direct_absorption_at_1_per_μm_eV": 4.07, "onset_above_band_gap_eV": 0.79, "onset_of_direct_absorption_at_10_per_μm_eV": 4.59, "direct_absorption_at_589_nm_per_μm": 0, "efficiency_of_an_ideal_solar_cell_0.5_μm_thick_by_direct_absorption_percent": 0.1}, "ground_state": {"method": "r²SCAN", "program": "dft", "energy_above_hull_meV_per_atom": 0, "magnetic_order": "none"}, "notes_on_the_results": {"notes": ["Every transition is moved up by 0.42 eV, which makes the least direct gap 3.39 eV, as in HSE06. The band gap in HSE06 is 3.28 eV, and without phonons nothing is absorbed between the two.", "The transition across r²SCAN's least direct gap, at the zone-boundary point k = (0, 1, 0), is forbidden or nearly so: its Kane energy 2|p|²/m is under 0.01 eV. The first transition at that point whose mean Kane energy is 1 eV or more lies 1.93 eV higher.", "Direct absorption that is under 1 per μm, but can still matter in a thick piece, begins at the least direct gap of 3.39 eV.", "Some polarisation reaches 1 per μm at 3.97 eV, and at 4.51 eV all of them do, a spread of 0.54 eV. By axis, it is first reached at 4.51 eV along a, 3.97 eV along b and 3.99 eV along c.", "Up to 10 eV, the mean ε₂, smoothed by 0.1 eV, has peaks of 9.1 at 6.4 eV and 3.7 at 8.5 eV."]}, "run_times": {"this_property": ["HSE06 single point with band energies (12 atoms, 48 k-points, bands at 2 k-points): 8 s on 16 vCPUs (AMD EPYC).", "r²SCAN single point with independent-particle optics (12 atoms, 96 k-points, 48-point k-mesh for the optics, 61 bands, k·p interpolation between the k-points): 40 s on 4 vCPUs (AMD EPYC).", "r²SCAN single point with independent-particle optics (12 atoms, 96 k-points, 1 k-point for the optics, 21 empty bands): 11 s on 4 vCPUs (AMD EPYC).", "Together these used 5.5 vCPU-minutes."]}}